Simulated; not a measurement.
{"subject": "Diffusion of one Pd adatom on Ge(100)-(2×1), with one H on each dimer atom", "series": ["Adatoms on Ge(100)-(2×1), with one H on each dimer atom, in which the adatom changes"], "substrate": "The cell has Ge₅₆H₂₄ and one adatom, in 11.31 × 11.31 Å at 90°, and is 26.2 Å high. The slab was cut from the bulk crystal, with 7 atomic layers and an H-capped back. The lowest 2 layers and their H are held. Its lattice constants are r²SCAN+rVV10's. The clean slab was relaxed in each semilocal method, also from one random shake, which found nothing lower by over 0.02 eV.", "method": {"r²SCAN+rVV10": "Plane-wave PAW in the DFT code, with a cutoff of 510 eV (the middle of a smooth one), 2 × 2 k-points shifted off Γ, Gaussian smearing of 0.01 eV extrapolated to zero, and a dipole correction. Spin is collinear, with a free moment. Each site and saddle is converged to 0.03 eV/Å on DFT's own forces, and each saddle's DFT curvature along its path is negative or nearly zero, unless a doubt says otherwise. Forces had an SCF tolerance of 1e-6 eV an atom, which is looser than the default. Each energy had the default, and the program's search for lower electronic states.", "rev-vdW-DF2": "Converged in the same way in the same cell, with a cutoff of 510 eV. Its points began at r²SCAN+rVV10's, and it had no search of its own for other sites or paths.", "PBEsol": "Converged in the same way in the same cell, with a cutoff of 510 eV. r²SCAN+rVV10's points didn't give its barriers, so it had a search of its own, from those paths.", "HSE06+D3(BJ)": "Single points on r²SCAN+rVV10's structures, at 510 eV, with the search for lower electronic states. D3 has its published weights, under which its coefficients can jump along a path, so the barriers are HSE06's without it. Only each route's highest saddle was repeated.", "search": "The learned potential PET-MAD-S v1.6.0, corrected to this case's 48 r²SCAN+rVV10 points, proposed the structures. From 16 unlike places it found 6 sites and traced 6 paths between sites. Exchange with the surface's atoms isn't covered. Every energy here is DFT's, but which sites a saddle joins, and the stability of each point in other directions, rest on that corrected potential. Two uncorrected potentials also relaxed starts on and between the surface's caps. DFT tried 4 proposals of theirs, which gave no site under the lowest until then. One more round let routes stop at minima beneath the surface that lie above the lowest site, and gave no clearly lower route on the corrected potential.", "left_out": "The energies have no zero-point or thermal part, and no spin–orbit coupling. The cell is neutral, and the surface has no defects but those named."}, "known_errors": ["Against 87 measured barriers on flat faces, mostly of metals, r²SCAN+rVV10's median error is 26% (0.08 eV), more often too high than too low, which misses our mark of 20%. Between cases that share an adatom or a substrate and differ by over 0.1 eV, it has the right order in 169 of 186 pairs, with a mean error of 47% of the mean difference. The measurements have errors too, and those of different laboratories sometimes differ severalfold. Only 9 of them aren't on metals (Ge(001), Si(001), TiO2(110), graphene), and there the median error is 31% (0.09 eV), or 26% in PBEsol.", "Against 26 measured adsorption energies of metal atoms, nearly all on metals, r²SCAN+rVV10's median error is 26% (0.53 eV; always guessing the measured median gives 15%), and it binds too strongly in 21. That misses our mark of 10%.", "A harder search from other starts, begun on another potential, was made for 19 random cases of this sort (4 slower ones, on the less symmetric faces above all, had not ended, and may do worse). It changed 1 of 18 barriers by over 0.03 eV (+0.12 eV), and 3 more had a value in only one of the searches. Rearranged structures are only met by chance, and it met one over 0.1 eV below the usual search's lowest in 4 of those cases. In one its lowest site was 0.1 eV (3%) lower.", "Thicker or wider slabs of this sort weren't tried with an adatom."], "meanings": "An adsorption energy is from the clean slab and the free atom, and is negative where the atom binds. A barrier for hopping is the highest saddle on the lowest route that was found from the adatom's lowest site to a copy of it, less that site's energy. A structure counts as rearranged, and not as a site, if an atom of the slab has left its place, or if the adatom lies over 2 Å below where it would touch the slab from above (by covalent radii). Hydrogen isn't counted in that height, and at a site the hydrogens may have turned, and one may have left its atom, by up to 4.2 Å.", "doubts": ["Some of these results are doubtful; see the notes after them."], "energies_eV": {"barrier for hopping, in the easiest direction": {"r²SCAN+rVV10": 0.621, "rev-vdW-DF2": 0.51, "HSE06": 0.575}, "barrier for hopping, in any other direction": {"r²SCAN+rVV10": 0.814, "rev-vdW-DF2": 0.776, "HSE06": 0.691}, "adsorption energy": {"r²SCAN+rVV10": -3.392, "rev-vdW-DF2": -3.048, "HSE06+D3(BJ)": -2.985}, "adsorption energy in the rearranged structure": {"r²SCAN+rVV10": -3.563}}, "not_found": ["PBEsol has no barrier for hopping in the easiest direction, as it didn't converge on the starting site.", "PBEsol has no barrier for hopping in any other direction, as it didn't converge on the starting site.", "The adsorption energy isn't given in PBEsol, as its search lost a lower site."], "agreement_between_methods": ["The barrier for hopping spans 0.111 eV among these 3 methods, or 20% of their mean size.", "The adsorption energy spans 0.407 eV among these 3 methods, or 13% of their mean size.", "They agree on the sign of each energy that more than one of them gives."], "routes_in_r²SCAN+rVV10": {"barrier for hopping, in the easiest direction": "The route runs along the dimer rows. On the corrected potential the route has 3 moves, of 1.5, 1.5 and 2.3 Å, and advances by (2.8, 2.8) Å.", "barrier for hopping, in any other direction": "The route runs across the dimer rows. On the corrected potential the route has 4 moves, of 2.9, 2.1, 2.1 and 2.9 Å, and advances by (-5.6, 5.7) Å."}, "sites_and_saddles_in_r²SCAN+rVV10": {"lowest site": {"nearest_neighbours_A": "1 Ge at 2.41, 2 Ge at 2.52", "height_over_the_clean_slab's_outermost_atom_A": -2.06, "most_displaced_atom_of_the_slab": "Ge, by 0.16 Å", "adatom's_Bader_charge_e": -0.21, "adatom's_Hirshfeld_moment_muB": 0.0, "highest_filled_and_lowest_empty_level_at_the_sampled_k_points_from_the_vacuum_eV": {"r²SCAN+rVV10": [-4.9, -3.55], "HSE06+D3(BJ)": [-5.08, -3.33]}, "atoms_around_the_adatom_A": "Pd 0.00 0.00 0.00; Ge -0.86 -0.86 -2.08; Ge 0.62 -2.36 -0.63; Ge -2.36 0.63 -0.63; Ge 2.50 -1.34 0.66; Ge -1.34 2.50 0.66; H 2.25 -0.99 2.15; H -0.99 2.26 2.14; Ge 1.97 1.97 -1.93; Ge 0.58 0.58 -3.45; Ge 3.48 0.50 -0.62; Ge 0.50 3.48 -0.62"}, "saddle of the hop in the easiest direction": {"energy_over_the_lowest_site_eV": 0.621, "nearest_neighbours_A": "1 H at 2.06, 1 H at 2.08, 1 Ge at 2.66, 1 Ge at 2.67, 1 Ge at 2.83, 1 Ge at 2.84, 1 Ge at 3.04", "height_over_the_clean_slab's_outermost_atom_A": -1.29, "most_displaced_atom_of_the_slab": "H, by 0.64 Å", "adatom's_Bader_charge_e": -0.06, "adatom's_Hirshfeld_moment_muB": 0.0, "highest_filled_and_lowest_empty_level_at_the_sampled_k_points_from_the_vacuum_eV": {"r²SCAN+rVV10": [-4.76, -3.63], "HSE06+D3(BJ)": [-4.99, -3.39]}, "adatom's_rough_share_of_the_motion_along_the_path": 0.69, "atoms_around_the_adatom_A": "Pd 0.00 0.00 0.00; H -0.67 1.59 1.11; H 1.61 -0.69 1.11; Ge -1.28 2.33 -0.19; Ge 2.34 -1.29 -0.19; Ge -2.38 0.53 -1.43; Ge 0.54 -2.39 -1.43; Ge -0.92 -0.93 -2.75; Ge 0.48 3.42 -1.46; Ge 3.44 0.46 -1.46; Ge 1.94 1.93 -2.74; H -3.87 -0.75 1.31; H -0.74 -3.88 1.31"}, "saddle of the hop in another direction": {"energy_over_the_lowest_site_eV": 0.814, "nearest_neighbours_A": "2 Ge at 2.43, 1 Ge at 2.49", "height_over_the_clean_slab's_outermost_atom_A": -0.39, "most_displaced_atom_of_the_slab": "H, by 0.42 Å", "adatom's_Bader_charge_e": -0.18, "adatom's_Hirshfeld_moment_muB": 0.0, "highest_filled_and_lowest_empty_level_at_the_sampled_k_points_from_the_vacuum_eV": {"r²SCAN+rVV10": [-4.65, -3.6], "HSE06+D3(BJ)": [-4.86, -3.38]}, "adatom's_rough_share_of_the_motion_along_the_path": 0.89, "atoms_around_the_adatom_A": "Pd 0.00 0.00 0.00; Ge 1.23 1.83 -1.01; Ge -1.83 -1.23 -1.02; Ge -0.76 0.75 -2.25; H -2.38 -1.03 0.43; H 1.03 2.39 0.43; Ge 2.91 -0.05 -0.99; Ge 0.05 -2.91 -0.99; H 0.43 -3.37 0.43; H 3.37 -0.43 0.43; Ge 1.92 -1.92 -2.24; Ge 0.59 -0.59 -3.80"}, "other site 1": {"energy_over_the_lowest_site_eV": 0.497, "nearest_neighbours_A": "2 H at 1.80, 2 Ge at 2.56", "height_over_the_clean_slab's_outermost_atom_A": -0.87, "most_displaced_atom_of_the_slab": "H, by 0.63 Å", "adatom's_Bader_charge_e": -0.07, "adatom's_Hirshfeld_moment_muB": 0.0, "highest_filled_and_lowest_empty_level_at_the_sampled_k_points_from_the_vacuum_eV": {"r²SCAN+rVV10": [-5.05, -3.72]}, "atoms_around_the_adatom_A": "Pd 0.00 0.00 0.00; H 1.12 -1.13 0.83; H -1.12 1.13 0.83; Ge 1.76 -1.76 -0.60; Ge -1.76 1.76 -0.60; Ge 2.91 -0.03 -1.88; Ge -0.03 2.91 -1.88; Ge 0.03 -2.91 -1.88; Ge -2.91 0.03 -1.88; Ge 1.44 1.44 -3.17; Ge -1.44 -1.44 -3.17"}, "rearranged structure": {"energy_over_the_lowest_site_eV": -0.172, "place": "beneath the surface", "nearest_neighbours_A": "2 Ge at 2.47, 1 Ge at 2.49, 2 Ge at 2.56, 1 Ge at 2.87", "height_over_the_clean_slab's_outermost_atom_A": -2.73, "most_displaced_atom_of_the_slab": "H, by 0.31 Å", "adatom's_Bader_charge_e": -0.3, "adatom's_Hirshfeld_moment_muB": 0.0, "highest_filled_and_lowest_empty_level_at_the_sampled_k_points_from_the_vacuum_eV": {"r²SCAN+rVV10": [-4.68, -3.52]}, "atoms_around_the_adatom_A": "Pd 0.00 0.00 0.00; Ge 2.41 0.53 0.10; Ge -0.53 -2.41 0.10; Ge 1.44 -1.44 1.45; Ge 0.83 2.06 -1.27; Ge -2.06 -0.83 -1.28; Ge -0.61 0.61 -2.73; H 1.13 -1.14 2.92; Ge -3.53 0.68 0.02; Ge -0.68 3.53 0.02; Ge -2.52 2.52 1.27; Ge 3.66 -0.82 -1.50; Ge 0.82 -3.66 -1.50; H -2.14 2.14 2.71"}}, "in_the_other_searches": {"PBEsol": {"lowest site": {"nearest_neighbours_A": "2 H at 1.76, 2 Ge at 2.53", "size_of_the_adatom's_moment_muB": 0.0}}}, "clean_surface": {"band_edges_on_a_Γ_centred_2x2_mesh_from_the_vacuum_eV": {"r²SCAN+rVV10": [-4.9, -3.54], "HSE06+D3(BJ)": [-5.07, -3.34]}, "the_same_at_the_k_points_of_the_adatom's_runs,_which_can_miss_the_edges": {"r²SCAN+rVV10": [-4.93, -3.54], "HSE06+D3(BJ)": [-5.11, -3.32]}}, "free_atom": {"moment_muB": {"r²SCAN+rVV10": 0.0, "rev-vdW-DF2": 0.0, "PBEsol": 0.0, "HSE06+D3(BJ)": 0.0}}, "notes_on_the_results": {"doubts": ["Its lowest site leaves the surface's caps whole. One or two starts with the atom inside the surface's bonds to H gave no converged structure with such a bond open, which doesn't rule out a lower one.", "The search met a structure in which the atom has gone beneath the surface, or displaced or reacted with its atoms, and which is 0.17 eV lower in r²SCAN+rVV10 and 0.64 eV lower in PBEsol. So any barriers are those of a metastable adatom, and the barrier to that structure, which wasn't calculated, may be lower.", "In r²SCAN+rVV10 and PBEsol a path between sites that is lower than the hop leads down into a rearranged structure, on the corrected potential. It wasn't counted as a hop, so the atom may well sink or react before it hops, and no rates are given."]}, "run_times": ["r²SCAN+rVV10 relaxation of a clean slab (80 atoms): 104 s on 16 vCPUs (AMD EPYC).", "search for sites and paths on the learned potential PET-MAD-S v1.6.0 (81 atoms): 1,140 s on 8 vCPUs (AMD EPYC).", "r²SCAN+rVV10 single points that steer the search in the DFT code, 22 runs (81 atoms): 13 to 30 s each on one H100.", "search for sites and paths on the learned potential PET-MAD-S v1.6.0, corrected to the DFT points so far (81 atoms): 430 s on 16 vCPUs (Intel Xeon).", "search for sites and paths on the learned potential PET-MAD-S v1.6.0, corrected to the DFT points so far, 8 runs (81 atoms): 184 to 717 s each on 8 vCPUs (AMD EPYC, Intel Xeon).", "r²SCAN+rVV10 points that settle a minimum, and its search for lower states, in the DFT code, 7 runs (81 atoms): 34 to 51 s each on one H100.", "r²SCAN+rVV10 points that settle a saddle, and its search for lower states, in the DFT code, 3 runs (81 atoms): 36 to 44 s each on one H100.", "search for sites between the caps, on the learned potential PET-MAD-S v1.6.0 (81 atoms): 72 s on 16 vCPUs (AMD EPYC).", "search for sites between the caps, on the learned potential PET-OMat-S v1.0.0 (81 atoms): 55 s on 16 vCPUs (Intel Xeon).", "r²SCAN+rVV10 single point of a clean slab, with the search for lower states, in the DFT code (80 atoms): 138 s on 16 vCPUs (AMD EPYC).", "r²SCAN+rVV10 states of a free atom in the DFT code (1 atoms): 108 s on 8 vCPUs (AMD EPYC).", "r²SCAN+rVV10 single point of a clean slab, for its band edges, in the DFT code (80 atoms): 9 s on one H200.", "rev-vdW-DF2 relaxation of a clean slab, 2 runs (80 atoms): 44 to 374 s each on 16 vCPUs (AMD EPYC 9755, Intel Xeon 6975P-C).", "rev-vdW-DF2 points that settle a minimum, and its search for lower states, in the DFT code, 3 runs (81 atoms): 42 to 46 s each on one H100.", "PBEsol relaxation of a clean slab, 2 runs (80 atoms): 28 to 129 s each on 16 vCPUs (Intel Xeon).", "PBEsol points that settle a minimum, and its search for lower states, in the DFT code, 5 runs (81 atoms): 34 to 66 s each on one H100.", "r²SCAN+rVV10 single points for the adatom's vibrations in the DFT code, 3 runs (81 atoms): 19 s each on one H100.", "rev-vdW-DF2 single point of a clean slab, with the search for lower states, in the DFT code (80 atoms): 160 s on 16 vCPUs (AMD EPYC).", "rev-vdW-DF2 states of a free atom in the DFT code (1 atoms): 38 s on 8 vCPUs (AMD EPYC).", "rev-vdW-DF2 points that settle a saddle, and its search for lower states, in the DFT code, 3 runs (81 atoms): 34 to 61 s each on one H100.", "PBEsol single point of a clean slab, with the search for lower states, in the DFT code (80 atoms): 98 s on 16 vCPUs (Intel Xeon).", "PBEsol states of a free atom in the DFT code (1 atoms): 21 s on 8 vCPUs (AMD EPYC).", "PBEsol points that settle a saddle, and its search for lower states, in the DFT code, 5 runs (81 atoms): 33 to 53 s each on one H100.", "PBEsol single points that steer the search in the DFT code, 11 runs (81 atoms): 12 to 25 s each on one H100.", "HSE06+D3(BJ) single point of a clean slab, with the search for lower states, in the DFT code (80 atoms): 1,901 s on 32 vCPUs (AMD EPYC 9755).", "HSE06+D3(BJ) states of a free atom in the DFT code (1 atoms): 50 s on 8 vCPUs (Intel Xeon).", "HSE06+D3(BJ) single point of a clean slab, for its band edges, in the DFT code (80 atoms): 112 s on 32 vCPUs (AMD EPYC 9755).", "HSE06+D3(BJ) single points, with the search for lower states, in the DFT code (81 atoms): 92 s on one H100."]}